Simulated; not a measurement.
{"formula": "Sr2AgAu4Ga3", "space_group": "P-4m2", "property": "Mössbauer parameters", "of": {"nucleus": "197Au"}, "method": {"name": "r²SCAN", "program": "dft", "known_error": "Those of linear gold(I) were 11 to 38% too small, and those of square-planar gold(III) up to 1.9 mm/s off, most of all where the measured one is near zero."}, "notes": ["Spin–orbit coupling is left out, which can move the gradients at and beside Au. In our tests it moved some heavy elements' by next to nothing, and Bi's in Bi₂Se₃ by over half.", "The line was fitted to shifts from −1.47 to +2.45 mm/s, so one outside that range may be further off."], "values": {"sites": {"Au1": {"isomer_shift_mm_per_s": null, "quadrupole_splitting_mm_per_s": 0.75, "Vzz_1e21_V_per_m2": 7.09, "asymmetry": 0, "Vzz_axis": "along c"}, "Au2": {"isomer_shift_mm_per_s": null, "quadrupole_splitting_mm_per_s": 0.5, "Vzz_1e21_V_per_m2": 4.73, "asymmetry": 0, "Vzz_axis": "along c"}, "Au3": {"isomer_shift_mm_per_s": null, "quadrupole_splitting_mm_per_s": 1.34, "Vzz_1e21_V_per_m2": 11.6, "asymmetry": 0.76, "Vzz_axis": "at right angles to c"}}}, "structure": {"cell": {"a": 4.504, "c": 10.763}, "sites": [["Sr", "2g", 0, 0.5, 0.2513], ["Ag", "1a", 0, 0, 0], ["Au", "1c", 0.5, 0.5, 0.5], ["Au", "1d", 0, 0, 0.5], ["Au", "2g", 0, 0.5, 0.8576], ["Ga", "1b", 0.5, 0.5, 0], ["Ga", "2g", 0, 0.5, 0.6216]], "relaxed_in": "r²SCAN", "starting_structure": "a calculated one from the Alexandria database"}, "ground_state": {"method": "r²SCAN", "program": "dft", "energy_above_hull_meV_per_atom": 23, "magnetic_order": "none"}, "notes_on_the_results": {"notes": ["The parameters are for atoms at rest. Velocities are for the γ ray of 77.3 keV. The splitting has the sign of eQVzz, for the ground level's tabulated quadrupole moment Q of +547 mb (Stone, IAEA, INDC(NDS)-0833, 2021). A site's number counts its element's sites in the structure's order.", "At Au1 the isomer shift comes out as +3.69 mm/s.", "At Au2 the isomer shift comes out as +3.63 mm/s.", "At Au3 the isomer shift comes out as +4.73 mm/s.", "By Löwdin's projections in the DFT code, Au1's d orbitals hold 9.61 electrons, and dxy + dx²−y² − (dxz + dyz)/2 − dz² is 0.00, with z along the axis of Vzz; Au2's d orbitals hold 9.61 electrons, and dxy + dx²−y² − (dxz + dyz)/2 − dz² is 0.00, with z along the axis of Vzz; Au3's d orbitals hold 9.64 electrons, and dxy + dx²−y² − (dxz + dyz)/2 − dz² is −0.05, with z along the axis of Vzz. These counts move charge from anions to cations, so they compare only between sites with like neighbours, and to about 0.03 electron. A positive imbalance makes Vzz more positive, but uneven p orbitals, which aren't counted, often outweigh it.", "The isomer shift is against a source in Pt, from the density at the nucleus by a straight line that is fitted to the measured shifts of 12 sites. It misses those by nearly a fifth of their range, so the shift isn't given as a value."]}, "run_times": {"this_property": ["r²SCAN single point with electric field gradients (10 atoms, 1,800 k-points): 3.4 min on 4 vCPUs (Intel Xeon).", "r²SCAN single point with electric field gradients on a coarser k-mesh as a check (10 atoms, 800 k-points): 80 s on 4 vCPUs (Intel Xeon).", "r²SCAN single point (10 atoms, 384 k-points): 62 s on 4 vCPUs (Intel Xeon).", "Together these used 23 vCPU-minutes."]}}